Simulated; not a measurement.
{"formula": "Mg2RhIr2Zn5", "space_group": "P4/mbm", "property": "Bader charges", "method": {"name": "r²SCAN, with Bader's analysis of the density", "program": "our DFT code", "known_error": "In our tests on over 100 crystals, our DFT code's and VASP's mean charges of an element differed by 0.01 e in the median, and by about 0.3 e at most, in perchlorates, where our DFT code's match a calculation with all the electrons."}, "notes": ["A Bader charge is not an oxidation state: in a salt it's usually smaller, and in an alloy it also counts how the atoms share the space.", "Our own script averages the atoms' charges, and gives any maximum of the density on a bond between two like atoms of a non-metal or metalloid to those atoms.", "Electrons between the atoms, as in an electride, count as an atom's unless the density has a maximum there.", "The values leave out spin–orbit coupling."], "structure": {"cell": {"a": 8.901, "c": 3.889}, "sites": [["Mg", "4g", 0.1702, 0.6702, 0], ["Rh", "2a", 0, 0, 0], ["Ir", "4g", 0.3737, 0.8737, 0], ["Zn", "2c", 0, 0.5, 0.5], ["Zn", "8j", 0.0705, 0.1946, 0.5]], "relaxed_in": "r²SCAN", "starting_structure": "a calculated one from the Alexandria database"}, "values": {"mean_charges_e": {"Mg": 1.59, "Rh": -0.55, "Ir": -1.73, "Zn": 0.17}, "mean_basin_volumes_Å3": {"Mg": 6.0, "Rh": 19.9, "Ir": 25.2, "Zn": 14.4}}, "ground_state": {"method": "r²SCAN", "program": "our DFT code", "energy_above_hull_meV_per_atom": 78, "magnetic_order": "none"}, "run_times": {"this_property": ["Our DFT code, r²SCAN single point with Bader charges (20 atoms, 288 k-points): 32 s on 16 vCPUs (Intel Xeon)."]}}